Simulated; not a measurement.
{"formula": "La2Pd9Bi", "space_group": "P4/mmm", "property": "optical response and colour of a metal", "method": {"name": "r²SCAN", "program": "dft", "known_error": "In our tests on 21 metals, its reflectance near 633 nm missed the measured one by 4 percentage points in the median, but by 19 to 28 in copper, TiN and AuAl₂, and in an earlier test by 38 in VN."}, "notes": ["The spectrum is that of independent particles, without local fields or spin–orbit coupling. The free electrons' damping isn't calculated, but taken as 0.1 eV. The transitions between bands are smeared by 0.1 eV, and their lifetimes, which would smooth peaks and dips, are left out.", "A reflectance is a flat surface's at normal incidence, and the colour is that of its mirror reflection in daylight. They and ε are means over polarisations. The film is free-standing and has that mean ε, and the sunlight is AM1.5G. The sphere is far smaller than the wavelength, and a value for a range is a mean over photon energy. The dip is the lowest clear local minimum from 390 to 750 nm, and its place is only rough.", "r²SCAN misplaces the f levels of La, so the transitions from or to them are unreliable.", "The lowest plasmon is taken as the first energy at which ε₁ rises through zero with an ε₂ under 2, or under 5 if that zero is sharp. The strongest peak of energy loss can lie far higher. Over 8 eV ε₁ often grazes zero, so the plasmon can be many eV wide, and another zero could have counted. Its energy hasn't been tested against measurement."], "structure": {"cell": {"a": 4.183, "c": 12.419}, "sites": [["La", "2g", 0, 0, 0.3314], ["Pd", "1c", 0.5, 0.5, 0], ["Pd", "2e", 0, 0.5, 0.5], ["Pd", "2h", 0.5, 0.5, 0.3262], ["Pd", "4i", 0, 0.5, 0.1594], ["Bi", "1a", 0, 0, 0]], "relaxed_in": "r²SCAN", "starting_structure": "a calculated one from the Alexandria database"}, "values": {"unscreened_plasma_energy_of_free_electrons_eV": 3.02, "least_unscreened_plasma_energy_over_polarisations_eV": 2.19, "polarisation_of_plasmon_and_onset": "across c", "lowest_plasmon_eV": 9.83, "interband_onset_eV": null, "reflectance_percent": {"450 nm": 52, "550 nm": 50, "633 nm": 49, "650 nm": 48}, "permittivity_at_633_nm": {"ε1": 10, "ε2": 21}, "dip_in_reflectance": {"wavelength_nm": 700, "reflectance_percent": 46}, "interband_ε2": {"0.5 eV": 49, "0.75 eV": 31, "1 eV": 31, "1.25 eV": 23, "1.5 eV": 17, "2 eV": 22, "3 eV": 17, "5 eV": 9.9}, "colour_CIELAB": {"L*": 76, "a*": 0, "b*": -1, "C*": 1}, "sunlight_absorbed_by_an_opaque_piece_percent": 48, "daylight_through_a_10_nm_film_percent": 21, "width_of_hyperbolic_range_eV": 0.0, "absorption_of_a_small_sphere_in_water_um2_per_um3": {"400 to 700 nm": 12, "700 to 1350 nm": 5.7}, "mean_interband_ε2_from_800_to_2500_nm": 28}, "ground_state": {"method": "r²SCAN", "program": "dft", "energy_above_hull_meV_per_atom": 35, "magnetic_order": "none"}, "notes_on_the_results": {"notes": ["The free electrons' plasma energy is 3.02 eV (3.4 across c and 2.2 along c). The plasmon is given for light polarised across c, where the crystal conducts best. That polarisation's ε₁ first rises through zero at 0.83 eV, but with an ε₂ of 27 that is too damped to count as a plasmon. The lowest zero that is sharp, or has little loss, is the plasmon at 9.83 eV.", "Up to 8 eV, the mean ε₂ of the transitions between bands has a local peak of 22 at 2.0 eV. For light polarised across c, the ε₂ of the transitions between bands is already over 1 at 0.3 eV, the lowest energy that is looked at, so no onset is given. A clear window, in which it stays under 1 just above the plasmon, is looked for only where the plasmon lies under 5 eV.", "At 633 nm, by axis, ε is 12 + 25i across c and 6.9 + 14i along c. Depending on the polarisation, it reflects 52% across c and 42% along c, a contrast of 10 points.", "The absorption of a small sphere of it in water has no strong, clear peak between 0.5 and 5 eV, but rises to 53 μm² per μm³ by 5 eV. The sphere's plasmon needs ε₁ near −3.5 and a small ε₂.", "From 0.3 eV, the lowest energy that is looked at, to 0.83 eV, ε₁ is negative for one polarisation and positive for another, and that is the widest of several such stretches. But to count as hyperbolic it has to be larger in size than ε₂ in both, and no such range is 0.05 eV wide. Within that stretch it comes nearest at 0.69 eV, where ε is −9.5 + 28i across c and 15 + 47i along c.", "The remaining notes are on the crystal's structure and ground state.", "The crystal lies 35 meV per atom above another structure of this formula, one from our own calculations in space group Amm2."]}, "run_times": {"this_property": ["r²SCAN single point with independent-particle optics (12 atoms, 288 k-points, 234 bands, k·p interpolation between the k-points): 3.6 min on 4 vCPUs (AMD EPYC)."]}}